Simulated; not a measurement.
{"title": "HF breaking the Ge–Ge chain bond of (*Ge)(*GeH)₂GeF, with a second HF as the proton's relay, on Ge(110), with one H on each top Ge atom", "sort": "cleavage of a chain bond", "process": "chemical etching, by neutral molecules or atoms in a vacuum, with no ions, light or solvent", "equation": "(*Ge)(*GeH)₂GeF + HF(g) + HF(g) → (*Ge)(*GeH)GeF₂ + *GeH₂ + HF(g)", "notation": "A star marks an atom that is bound to the rest of the solid, a dot a dangling bond, and (g) one molecule or atom in the gas.", "surface": "Ge(110), with one H on each top Ge atom. On the reacting Ge atom, F took the place of H.", "molecules": ["HF, hydrogen fluoride"], "series": [{"series": "A molecule breaks one of a surface atom's bonds (the etchant: HF; the surface: Ge(110), with one H on each top Ge atom; the site: 1; the bond: to *GeH (a chain bond); the atom's end groups: F; the atom's bonds to the solid: 3)", "what_changes": "the proton's relay", "here": "HF"}, {"series": "A molecule breaks one of a surface atom's bonds (the etchant: HF; the proton's relay: HF; the surface: Ge(110), with one H on each top Ge atom; the site: 1; the atom's end groups: F; the atom's bonds to the solid: 3; the kind of bond: one to the solid)", "what_changes": "the bond", "here": "to *GeH (a chain bond)"}, {"series": "A molecule breaks one of a surface atom's bonds (the etchant: HF; the proton's relay: HF; the atom's end groups: F; the atom's bonds to the solid: 3; the kind of bond: one to the solid)", "what_changes": "the surface and its site, and where an atom has unlike bonds the one that breaks", "here": "Ge(110), with one H on each top Ge atom; site 1; (*Ge)(*GeH)₂GeF; bond to *GeH (a chain bond)"}, {"series": "A molecule breaks one of a surface atom's bonds (the etchant: HF; the proton's relay: HF; the surface: Ge(110), with one H on each top Ge atom; the site: 1; the atom's end groups at first: F; the kind of bond: one to the solid; the earlier steps' gas: HF)", "what_changes": "the number of earlier steps on that atom, and where an atom has unlike bonds the one that breaks", "here": "0, (*Ge)(*GeH)₂GeF, bond to *GeH (a chain bond)"}], "method": {"slab": "The slab was cut from the bulk crystal, with 5 atomic layers and an H-capped back. The lowest layer and its H are held. For this record DFT relaxed all but the 24 held atoms of the slab's 84 (Ge₆₀H₂₃F), in a periodic cell of 12.00 by 11.31 Å at 90° (1.36 nm²) that is 25 Å high. The cell's sides and the held atoms' places were set beforehand, with our DFT code, another plane-wave PAW code.", "dft": "Plane-wave PAW DFT in VASP 6.6.1, with a cutoff of 500 eV, a 2×2 mesh of k-points shifted from Γ by 0.5 and 0.5 of a step, Gaussian smearing of 0.01 eV and a dipole correction. Each gas is one molecule in a box, at the same cutoff. The PAW datasets are VASP's F_GW_new, Ge_GW, Ge_d and H_GW, whose projectors are applied in real space on slabs. Of an element's two, the one with the d shell as valence is for its atoms in the bonds that the search named, those that leave, those bound to N, O or F before the step, and a gas's. Structures were converged on r²SCAN+rVV10's own forces, to 0.03 eV/Å unless a doubt says otherwise, by our optimiser, in which a learned potential only chooses the next point. Each energy is then a single point from a fresh start, with its total moment held at a whole number. Where a closed shell on a slab had orbitals that polarise easily, or a narrow gap, a start with opposed moments was tried too, and a triplet if that won, if the gap was narrow or, in r²SCAN+rVV10, if one atom had filled and empty levels close together. A molecule with a small gap was tried at other total moments. Other methods began from r²SCAN+rVV10's moments, and on a slab kept an open shell's total. The lowest state is given, and that search can miss a lower one. The values in HSE06-D3(BJ), rev-vdW-DF2 and RPBE are such single points on r²SCAN+rVV10's structures, and not those methods' own minima or saddles. RPBE has no dispersion term, so can put a state that dispersion binds, as it does a large adsorbed molecule, far too high. Short launches in RPBE start each run, seed its spins, and print the charges of r²SCAN+rVV10's orbitals, which they then hold still. Their energies and forces, of which VASP can warn, aren't used. HSE06's exact exchange is on VASP's coarser grid (PRECFOCK = Fast), which by an estimate puts about 1% of such cases off by 0.02 to 0.05 eV, or over 10% of a small value.", "search": "Paths were searched with the potential PET-MAD (PET-MAD-S 1.6, learned from r²SCAN without spin), with D3(BJ) added. From 2 choices of reacting atoms it relaxed 171 poses with the bonds half made, tried to climb from 21 of them to saddles, and drove the bonds from 16 other starts, and found 17 paths, repeats included. 2 of the lowest paths were then tried in DFT. The record gives one that runs downhill from the gas if there is one, and otherwise the lowest, preferring those without side reactions. Each saddle has a negative curvature in DFT, and was followed down on both sides. A lower path, or another reaction altogether, may exist. Any barrier between the gas and the path's start wasn't searched for in DFT. Beside those counts, a second search from 30 new starts, with another learned potential, offered DFT one further path. The lowest product was also sought by a second search, from new starts.", "clusters": "A value “on a cluster” is the slab's in HSE06-D3(BJ), plus the named method's less HSE06-D3(BJ)'s on H15F3Ge6, which is cut from each structure around the reacting atoms, with H on its 10 cut bonds. A gas is its own cluster. Those runs are PySCF's, all-electron and scalar-relativistic (X2C), with density fitting and no counterpoise correction. The functionals are in x2c-TZVPPall with added diffuse functions, and the VV10 and rVV10 terms are evaluated on densities that were converged without them. Whatever the cluster leaves out, such as most of a molecule's binding by dispersion, stays the hybrid's. As a test of the cut, the change from r²SCAN+rVV10 to HSE06-D3(BJ) in the barrier differs by 0.01 eV between cluster and slab, or 0% of that value. In six steps of deposition, ωB97M-V's values on a cluster lay a mean 0.07 eV (6%) from its values on the whole slab in our DFT code, mostly binding more, and 0.19 eV (25%) for one adsorption.", "zero_point_terms": "They are harmonic, from the vibrations of 14 atoms at and around the reacting bonds, with all the others held. DFT's are from central differences of 0.03 Å, which soften the turning of an X–H, so that a free H₂'s or HF's reads up to about 200i cm⁻¹. "}, "known_errors": ["Where 17 saddles from the same search were set against experiments, mostly for small molecules on silicon and metals, r²SCAN+rVV10's energy from the gas was off by 0.38 eV on average (70% of their mean size), and too low in 16. Against seven measured activation energies of eliminations from silanes, halodisilanes and germanes in the gas, r²SCAN+rVV10 with zero-point terms was off by 0.18 eV on average (8%), and missed our mark on the changes between like reactions (0.28 eV off, or about 100% of their mean size). On those molecules ωB97M-V (7%) and CCSD(T) (5%) met our marks. The highest step of one atom's removal didn't predict the measured activation energies of eight whole etches of Si and SiO₂, and missed our mark. Three of those, all by halogens or their atoms, had a stage for which no path to a stable product was found, and the other five were off by 0.8 eV on average (about 80%). These checks, and any counts of repeated searches, are from calculations in our DFT code, another code. The quickest 26 of 28 steps that were searched afresh in both codes had the same sort of outcome, though in one a search found only a part of the path. Their r²SCAN+rVV10 barriers and other energies differed by a mean 0.018 eV (under 2%), and by at most 0.05 eV but for two reaction energies (0.13 and 0.28 eV), whose searches probably found different products. The other 2 weren't compared.", "In a random 44 steps with a whole barrier, a harder search from another seed moved that by a mean 0.04 eV (3%), and lowered no highest saddle by over 0.05 eV, but in two it found only a barrier 0.3 or 0.5 eV (5 or 48%) higher. Of eight with a partial or stray path, it lowered one by 1.05 eV (75% of those barriers' mean). Of 11 with no barrier, it gave a saddle in one. ", "Energies are electronic ones, extrapolated to no smearing, with no zero-point, thermal or entropy terms and no spin–orbit coupling. They hold for this slab and coverage, and the slab's size wasn't varied for this case."], "reacting_bonds": {"mechanism_searched": "The reacting Ge atom gains F, and the Ge atom from which it parts gains H. The proton goes by way of a second HF, which takes it and gives up one of its own.", "site_and_mechanism": "by a relay", "bonds_to_form": ["Ge49–F85", "F87–H86", "Ge57–H88"], "bonds_to_break": ["F85–H86", "F87–H88", "Ge49–Ge57"]}, "outcome": "One saddle was found on the path.", "values": [{"quantity": "barrier", "definition": "The energy of the saddle less that of the path's start.", "eV": {"r²SCAN+rVV10": 2.25, "HSE06-D3(BJ)": 2.54, "rev-vdW-DF2": 2.13, "RPBE": 2.43, "ωB97M-V on a cluster": 2.61}, "agreement": "The slab's 3 methods with dispersion span 0.41 eV, or 18% of r²SCAN+rVV10's value.", "zero_point_term_to_add_eV": {"r²SCAN+rVV10": -0.18}}, {"quantity": "saddle's energy from the gas", "definition": "The energy of the saddle less that of the reactants apart. It's negative where the saddle lies below the gas's level.", "eV": {"r²SCAN+rVV10": 1.34, "HSE06-D3(BJ)": 1.73, "rev-vdW-DF2": 1.29, "RPBE": 1.98, "ωB97M-V on a cluster": 1.79}, "agreement": "The slab's 3 methods with dispersion agree on the sign, and span 0.44 eV, or 33% of r²SCAN+rVV10's value. RPBE, without dispersion, has the same sign as r²SCAN+rVV10.", "zero_point_term_to_add_eV": {"r²SCAN+rVV10": -0.02}}, {"quantity": "reverse barrier", "definition": "The energy of the saddle less that of the path's end.", "eV": {"r²SCAN+rVV10": 1.34, "HSE06-D3(BJ)": 1.52, "rev-vdW-DF2": 1.12, "RPBE": 1.14, "ωB97M-V on a cluster": 1.67}, "agreement": "The slab's 3 methods with dispersion span 0.40 eV, or 30% of r²SCAN+rVV10's value.", "zero_point_term_to_add_eV": {"r²SCAN+rVV10": -0.1}}, {"quantity": "adsorption energy", "definition": "The energy of the path's start less that of the reactants apart. It's negative where the gas binds, before it reacts. Only places near the reacting sites were searched.", "eV": {"r²SCAN+rVV10": -0.92, "HSE06-D3(BJ)": -0.81, "rev-vdW-DF2": -0.84, "RPBE": -0.45, "ωB97M-V on a cluster": -0.82}, "agreement": "The slab's 3 methods with dispersion agree on the sign, and span 0.11 eV, or 12% of r²SCAN+rVV10's value. RPBE, without dispersion, has the same sign as r²SCAN+rVV10.", "zero_point_term_to_add_eV": {"r²SCAN+rVV10": 0.16}}, {"quantity": "reaction energy", "definition": "The energy of the products apart less that of the reactants apart. It's negative where the step releases energy. The surface after was relaxed from this path's end, and may not be in its lowest form.", "eV": {"r²SCAN+rVV10": 0.39, "HSE06-D3(BJ)": 0.58, "rev-vdW-DF2": 0.54, "RPBE": 1.03, "ωB97M-V on a cluster": 0.47}, "agreement": "The slab's 3 methods with dispersion agree on the sign, and span 0.19 eV, or 49% of r²SCAN+rVV10's value. RPBE, without dispersion, has the same sign as r²SCAN+rVV10.", "zero_point_term_to_add_eV": {"r²SCAN+rVV10": 0.01}}, {"quantity": "reaction energy before anything leaves", "definition": "The energy of the path's end less that of the reactants apart.", "eV": {"r²SCAN+rVV10": 0.0, "HSE06-D3(BJ)": 0.21, "rev-vdW-DF2": 0.17, "RPBE": 0.83, "ωB97M-V on a cluster": 0.12}, "agreement": "The slab's 3 methods with dispersion span 0.21 eV.", "zero_point_term_to_add_eV": {"r²SCAN+rVV10": 0.08}}, {"quantity": "desorption energy of what leaves", "definition": "The energy of the products apart less that of the path's end. It includes the surface's relaxation afterwards, and no barrier to it was searched for.", "eV": {"r²SCAN+rVV10": 0.39, "HSE06-D3(BJ)": 0.37, "rev-vdW-DF2": 0.36, "RPBE": 0.2, "ωB97M-V on a cluster": 0.35}, "agreement": "The slab's 3 methods with dispersion agree on the sign, and span 0.03 eV, or 8% of r²SCAN+rVV10's value. RPBE, without dispersion, has the same sign as r²SCAN+rVV10.", "zero_point_term_to_add_eV": {"r²SCAN+rVV10": -0.07}}], "rate_constants": {"about": "log₁₀ of rates in s⁻¹ over one saddle at one site, by harmonic transition-state theory. Each takes its method's energies, and r²SCAN+rVV10's quantum vibrations of the atoms that the zero-point terms cover, with those under 50 cm⁻¹ raised to that. The spread is that of the methods with dispersion. It isn't the whole error, since tunnelling, other paths, anharmonic motion and the other atoms' entropy are left out. None is given where a barrier is too low for the theory, or from a molecule that the method binds by under 3kT. They haven't been checked against measurements, and aren't rates of growth or etching.", "tables": [{"of": "From the path's start over the saddle. The molecule can desorb instead, so this doesn't rank gases by how readily they react.", "rates": [{"celsius": 25, "log10_per_second": {"r²SCAN+rVV10": -22.8, "HSE06-D3(BJ)": -27.7, "rev-vdW-DF2": -20.8, "RPBE": -25.8, "ωB97M-V on a cluster": -28.9}, "spread_in_decades": 8.1}, {"celsius": 250, "log10_per_second": {"r²SCAN+rVV10": -7.8, "HSE06-D3(BJ)": -10.5, "rev-vdW-DF2": -6.6, "RPBE": -9.5, "ωB97M-V on a cluster": -11.2}, "spread_in_decades": 4.6}, {"celsius": 600, "log10_per_second": {"r²SCAN+rVV10": 0.2, "HSE06-D3(BJ)": -1.4, "rev-vdW-DF2": 0.9, "RPBE": -0.8, "ωB97M-V on a cluster": -1.8}, "spread_in_decades": 2.7}]}, {"of": "Backwards from the path's end over the saddle. The molecule can desorb instead, so this doesn't rank gases by how readily they react.", "rates": [{"celsius": 25, "log10_per_second": {"r²SCAN+rVV10": -8.5, "HSE06-D3(BJ)": -11.6, "rev-vdW-DF2": -4.8, "RPBE": -5.3, "ωB97M-V on a cluster": -14.2}, "spread_in_decades": 9.4}, {"celsius": 250, "log10_per_second": {"r²SCAN+rVV10": 0.4, "HSE06-D3(BJ)": -1.3, "rev-vdW-DF2": 2.6, "RPBE": null, "ωB97M-V on a cluster": -2.8}, "spread_in_decades": 5.4}, {"celsius": 600, "log10_per_second": {"r²SCAN+rVV10": 5.2, "HSE06-D3(BJ)": 4.1, "rev-vdW-DF2": 6.5, "RPBE": null, "ωB97M-V on a cluster": 3.2}, "spread_in_decades": 3.3}]}]}, "notes": ["A separate search over sites and conformers found no product of this equation alone that lies more than 0.05 eV below this path's."], "states": {"about": "All of these are r²SCAN+rVV10's, unless a key names another method. An atom's number is its place in the cell, and a bonded neighbour is any atom within about 1.3 times the sum of the covalent radii, which at a saddle can be a mere contact. Energies count from the surface before the step, with any arriving gas far away. An imaginary wavenumber is from DFT's curvature along a direction that the optimiser's model gave, so its size is roughly a lower limit. Stiff vibrations are the harmonic ones above 1300 cm⁻¹, of the atoms around the reacting bonds alone. A slab's gap and edges are those of the whole thin slab at its k-points, surface states and underside included, so they aren't the material's own. Those points omit Γ, so they can overstate even the slab's gap, and serve only to compare states. Where a molecule has no bound empty level, its LUMO is a state of its box. The dipole is the whole cell's, and is positive where its positive end is on top. Bader's charges are left out where their basins were doubtful, and on a slab with covalent bonds between like atoms, where their signs can mislead. Hirshfeld's are on another scale, and are usually several times smaller. ", "in_order": [{"state": "the surface before the step", "is": "a minimum", "lengths_Å": {"Ge49–Ge57": 2.44}, "stiff_vibrations_per_cm": [2047, 2050, 2075], "bonded_neighbours_Å": {"Ge49": "F84 1.78, Ge45 2.44, Ge57 2.44, Ge55 2.44", "Ge57": "H80 1.54, Ge51 2.43, Ge49 2.44, Ge40 2.44"}, "hirshfeld_charges_e": {"Ge49": 0.18, "Ge57": 0.06}, "gap_eV": {"r²SCAN+rVV10": 2.13, "HSE06-D3(BJ)": 2.47}, "band_edges_from_the_vacuum_eV": {"r²SCAN+rVV10": {"highest_filled": -5.18, "lowest_empty": -3.05}, "HSE06-D3(BJ)": {"highest_filled": -5.35, "lowest_empty": -2.88}}, "dipole_e_Å": -0.17}, {"state": "the first arriving gas", "is": "a molecule of HF", "lengths_Å": {"F85–H86": 0.92}, "stiff_vibrations_per_cm": [4055], "bonded_neighbours_Å": {"F85": "H86 0.92", "H86": "F85 0.92"}, "hirshfeld_charges_e": {"F85": -0.22, "H86": 0.22}, "homo_lumo_gap_eV": {"r²SCAN+rVV10": 9.72, "HSE06-D3(BJ)": 10.73}}, {"state": "the second arriving gas", "is": "a molecule of HF", "lengths_Å": {"F87–H88": 0.92}, "stiff_vibrations_per_cm": [4055], "bonded_neighbours_Å": {"F87": "H88 0.92", "H88": "F87 0.92"}, "hirshfeld_charges_e": {"F87": -0.22, "H88": 0.22}, "homo_lumo_gap_eV": {"r²SCAN+rVV10": 9.72, "HSE06-D3(BJ)": 10.73}}, {"state": "the path's start", "is": "a minimum", "energy_eV": -0.92, "lengths_Å": {"Ge49–F85": 3.5, "F87–H86": 1.64, "Ge57–H88": 3.41, "F85–H86": 0.94, "F87–H88": 0.96, "Ge49–Ge57": 2.44}, "stiff_vibrations_per_cm": [2083, 2085, 2089, 3189, 3602], "bonded_neighbours_Å": {"Ge49": "F84 1.84, Ge55 2.43, Ge57 2.44, Ge45 2.44", "Ge57": "H80 1.54, Ge51 2.43, Ge49 2.44, Ge40 2.44", "F85": "H86 0.94", "H86": "F85 0.94", "F87": "H88 0.96", "H88": "F87 0.96"}, "hirshfeld_charges_e": {"Ge49": 0.18, "Ge57": 0.06, "F85": -0.23, "H86": 0.14, "F87": -0.17, "H88": 0.13}, "gap_eV": {"r²SCAN+rVV10": 2.09, "HSE06-D3(BJ)": 2.44}, "dipole_e_Å": -0.43}, {"state": "the saddle", "is": "a saddle", "energy_eV": 1.34, "lengths_Å": {"Ge49–F85": 2.31, "F87–H86": 1.18, "Ge57–H88": 1.73, "F85–H86": 1.11, "F87–H88": 1.51, "Ge49–Ge57": 2.84}, "angles_deg": {"H86–F85–Ge49": 90, "Ge57–Ge49–F85": 81, "F85–H86–F87": 161, "H88–F87–H86": 80, "F87–H88–Ge57": 126, "Ge49–Ge57–H88": 39}, "imaginary_wavenumber_per_cm": 877, "stiff_vibrations_per_cm": [1491, 1580, 2087, 2095, 2125], "bonded_neighbours_Å": {"Ge49": "F84 1.77, F85 2.31, H88 1.84, Ge55 2.42, Ge45 2.49, Ge57 2.84", "Ge57": "H80 1.54, H88 1.73, Ge51 2.42, Ge40 2.47, Ge49 2.84", "F85": "H86 1.11, Ge49 2.31", "H86": "F85 1.11, F87 1.18", "F87": "H86 1.18", "H88": "Ge57 1.73, Ge49 1.84"}, "hirshfeld_charges_e": {"Ge49": 0.26, "Ge57": 0.13, "F85": -0.23, "H86": 0.1, "F87": -0.23, "H88": 0.0}, "gap_eV": {"r²SCAN+rVV10": 1.8, "HSE06-D3(BJ)": 2.18}, "dipole_e_Å": -0.58}, {"state": "the path's end", "is": "a minimum", "energy_eV": 0.0, "lengths_Å": {"Ge49–F85": 1.8, "F87–H86": 0.94, "Ge57–H88": 1.55, "F85–H86": 1.65, "F87–H88": 4.69, "Ge49–Ge57": 3.32}, "stiff_vibrations_per_cm": [2008, 2066, 2105, 2109, 3682], "bonded_neighbours_Å": {"Ge49": "F84 1.78, F85 1.80, H88 1.96, Ge55 2.44, Ge45 2.46", "Ge57": "H80 1.53, H88 1.55, Ge40 2.40, Ge51 2.41", "F85": "Ge49 1.80", "H86": "F87 0.94", "F87": "H86 0.94", "H88": "Ge57 1.55, Ge49 1.96"}, "hirshfeld_charges_e": {"Ge49": 0.32, "Ge57": 0.12, "F85": -0.19, "H86": 0.13, "F87": -0.23, "H88": -0.09}, "gap_eV": {"r²SCAN+rVV10": 2.03, "HSE06-D3(BJ)": 2.4}, "dipole_e_Å": -0.53, "other_bonds_since_the_reactants": "Ge49–H88 formed"}, {"state": "the surface after the step", "is": "a minimum", "lengths_Å": {"Ge49–F85": 1.76, "Ge57–H88": 1.55, "Ge49–Ge57": 3.32}, "stiff_vibrations_per_cm": [2024, 2061, 2095, 2105], "bonded_neighbours_Å": {"Ge49": "F85 1.76, F84 1.78, Ge55 2.44, Ge45 2.46", "Ge57": "H80 1.53, H88 1.55, Ge40 2.40, Ge51 2.41", "F85": "Ge49 1.76", "H88": "Ge57 1.55"}, "hirshfeld_charges_e": {"Ge49": 0.32, "Ge57": 0.12, "F85": -0.23, "H88": -0.09}, "gap_eV": {"r²SCAN+rVV10": 2.05, "HSE06-D3(BJ)": 2.41}, "band_edges_from_the_vacuum_eV": {"r²SCAN+rVV10": {"highest_filled": -5.28, "lowest_empty": -3.23}, "HSE06-D3(BJ)": {"highest_filled": -5.45, "lowest_empty": -3.04}}, "dipole_e_Å": -0.25}, {"state": "the leaving gas", "is": "a molecule of HF", "lengths_Å": {"F87–H86": 0.92}, "stiff_vibrations_per_cm": [4044], "bonded_neighbours_Å": {"H86": "F87 0.92", "F87": "H86 0.92"}, "hirshfeld_charges_e": {"H86": 0.22, "F87": -0.22}, "homo_lumo_gap_eV": {"r²SCAN+rVV10": 9.72, "HSE06-D3(BJ)": 10.73}}]}, "structures": {"about": "Positions in Å of the reacting groups and the atoms that hold them, with the vacuum along +z. The minima and saddles are r²SCAN+rVV10's. The slab is periodic in its plane, so two bonded atoms may be printed a cell apart.", "the path's start": "Ge40 8.00 4.25 13.23; Ge45 6.00 -0.02 13.20; Ge49 6.00 1.52 15.10; Ge51 10.01 1.41 15.22; Ge55 3.96 2.83 15.25; Ge57 8.05 2.83 15.23; H80 8.03 3.74 16.46; F84 6.03 0.33 16.51; F85 6.03 3.18 18.18; H86 6.64 2.48 18.38; F87 7.52 1.10 18.30; H88 6.96 0.68 17.64", "the saddle": "Ge40 7.95 4.21 13.22; Ge45 6.03 0.04 13.25; Ge49 5.80 1.39 15.32; Ge51 10.15 1.39 15.21; Ge55 3.94 2.94 15.24; Ge57 8.23 2.88 15.27; H80 8.20 3.81 16.49; F84 5.43 -0.07 16.25; F85 5.81 2.17 17.51; H86 6.75 1.62 17.69; F87 7.78 1.08 17.50; H88 7.47 1.55 16.09", "the path's end": "Ge40 8.09 4.38 13.11; Ge45 5.97 -0.11 13.25; Ge49 5.49 1.06 15.37; Ge51 9.96 1.45 15.21; Ge55 3.88 2.88 15.28; Ge57 8.15 3.03 15.09; H80 7.88 3.78 16.40; F84 4.48 -0.11 16.23; F85 6.71 1.02 16.69; H86 7.58 0.13 17.78; F87 8.18 -0.34 18.33; H88 6.83 2.33 14.70"}, "run_times": ["search for the step's paths with the learned potential PET-MAD and D3(BJ) (88 atoms): 2,543 s on 16 vCPUs (AMD EPYC).", "starts for a second search with the learned potential PET-MAD and D3(BJ) (88 atoms): 265 s on 8 vCPUs (AMD EPYC).", "searches for saddles and their ends with a learned potential, and not DFT (88 atoms): 62 s on one shared H100.", "single points on a second search's paths with the learned potential PET-MAD and D3(BJ) (88 atoms): 36 s on 4 vCPUs (AMD EPYC).", "search for the lowest product with the learned potential PET-MAD and D3(BJ), 2 runs (86 to 88 atoms): 179 to 251 s each on 16 vCPUs (AMD EPYC, Intel Xeon).", "first guesses at the step's saddles with the learned potential PET-MAD and D3(BJ) (86 atoms): 375 s on 16 vCPUs (AMD EPYC).", "relaxations with a learned potential, and not DFT (86 atoms): 48 s on one shared H100.", "checks of the proposed structures with the learned potential PET-MAD and D3(BJ) (86 atoms): 34 s on 8 vCPUs (Intel Xeon).", "single points of a molecule or a capped cluster in HSE06-D3(BJ), ωB97M-V, r²SCAN+rVV10, in a triple-zeta basis, in PySCF, 5 runs (20 to 24 atoms): 178 to 417 s each on 16 vCPUs (AMD EPYC, Intel Xeon).", "single points of a molecule or a capped cluster in HSE06-D3(BJ), ωB97M-V, r²SCAN+rVV10, in a triple-zeta basis, in PySCF, 2 runs (2 atoms): 7 to 10 s each on 8 vCPUs (AMD EPYC)."]}